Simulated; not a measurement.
{"formula": "MgO", "space_group": "P6_3mc", "property": "relaxed structure and formation energy", "method": {"name": "r²SCAN", "program": "dft", "known_error": "On oxides and halides in our tests, it missed measured formation enthalpies by 0.07 eV per atom and volumes by 1% on average. Its competing phases and elements may have used any of our builds. Put on one zero, their energies agreed within 0.13 meV per atom in nine of ten, but about one magnetic run in fifty ended in another state."}, "notes": ["A learned potential took the relaxation's first steps, and DFT finished it. No distortion of lower symmetry was looked for, except any that an order of spins or orbitals brings, so the crystal may be unstable against one.", "The hull is built from a list of measured and predicted phases of these elements, in the same method. Most of those were relaxed by a learned potential and then loosely by DFT, which in a few left the potential's cell as it was.", "A label such as Mg1 counts that element's sites, in the structure's order.", "The formation energy is relative to hcp Mg and O₂ molecules.", "The relaxed crystal is itself among the listed phases, one from the Materials Project.", "The gap in r²SCAN is typically 20 to 30% too narrow, by our tests."], "values": {"formation_energy_eV_per_atom": -2.838, "energy_above_hull_meV_per_atom": 135, "cohesive_energy_eV_per_atom": 5.11, "band_gap_eV": 4.31, "gap_is_direct": true, "least_direct_gap_eV": 4.31, "density_g_per_cm3": 2.82, "volume_Å3_per_atom": 11.87, "magnetic_order": "none", "dimensions_of_bonding": 3, "is_polar": true, "nearest_neighbours_Å": {"Mg–O": 1.97}, "neighbours": {"Mg1": "4 O (3 at 1.97 and 1 at 1.99 Å) [MgO₄ tetrahedron]", "Mg2": "4 O (1 at 1.97 and 3 at 1.98 Å) [MgO₄ tetrahedron]", "O1": "4 Mg (3 at 1.98 and 1 at 1.99 Å)", "O2": "4 Mg at 1.97 Å"}, "shortest_distances_of_other_pairs_Å": {"Mg–Mg": 3.19}, "lowest_mixture_of_other_formulas": [{"formula": "MgO2", "space_group": "Pa-3", "share_of_atoms": 0.75, "formation_energy_eV_per_atom": -1.87, "structure_is_from": "the Materials Project"}, {"formula": "Mg", "share_of_atoms": 0.25}], "energy_above_that_mixture_meV_per_atom": -1435}, "measured": ["Measured on MgO (magnesia, Fm-3m): band gap 7.8 eV.", "Measured on MgO (rocksalt, Fm-3m): band gap 7.77 eV (300 K).", "Measured on MgO (Fm-3m): band gap 7.6 eV.", "Measured on MgO (Fm-3m): band gap 7.8 eV.", "Measured on MgO (Fm-3m): band gap 7.8 eV (direct).", "Measured on MgO (Fm-3m): band gap 7.77 eV.", "Measured on MgO (Fm-3m): cohesive energy 242 kcal/mol (heat of vaporization).", "Measured on MgO (Fm-3m): cohesive energy 5.39 eV per atom.", "Measured on MgO (Fm-3m): cohesive energy 1000 kJ/mol, or 5.182 eV per atom (not a direct heat of vaporisation).", "Measured on MgO (rock salt, Fm-3m): density 3.579 g/cm³ (293 K, bulk density).", "Measured on MgO (Fm-3m): density 3.581 g/cm³.", "Measured on MgO (magnesia, Fm-3m): density 3.58 g/cm³.", "Measured on MgO (Fm-3m): formation enthalpy -601.7 kJ/mol, or -3.118 eV/atom (298 K, Kubaschewski thermochemical tables).", "Measured on MgO (periclase): formation enthalpy -143.81 kcal/mol (single crystal, 298.15 K, macrocrystal).", "Measured on MgO (Fm-3m): formation enthalpy -601.6 kJ/mol, or -3.118 eV/atom (298 K, microcrystal).", "Measured on MgO (Fm-3m): volume 9.34 Å³/atom (diffraction).", "Measured on MgO (Fm-3m): volume 9.33 Å³/atom (298 K, diffraction).", "Measured on MgO (Fm-3m): volume 9.34 Å³/atom (296 K, diffraction)."], "structure": {"cell": {"a": 3.247, "c": 10.397}, "sites": [["Mg", "2a", 0, 0, 0], ["Mg", "2b", "1/3", "2/3", 0.2486], ["O", "2a", 0, 0, 0.3087], ["O", "2b", "1/3", "2/3", 0.0591]], "relaxed_in": "r²SCAN", "before_relaxation": {"source": "a calculated one from the Alexandria database", "space_group": "P6_3mc", "cell": {"a": 3.286, "c": 10.503}, "sites": [["Mg", "2a", 0, 0, 0], ["Mg", "2b", "1/3", "2/3", 0.2487], ["O", "2a", 0, 0, 0.3084], ["O", "2b", "1/3", "2/3", 0.0588]]}}, "notes_on_the_results": {"notes": ["Through its 4 O, each Mg shares corners with 12 Mg (Mg–O–Mg 108 to 111°).", "The crystal lies 135 meV per atom above another structure of this formula, a measured one (COD 9006768) in space group Fm-3m. That structure has a formation energy of −2.973 eV per atom and 9.3 Å³ per atom, and is listed with 2 atoms in its primitive cell. On its own mesh of k-points, that structure's gap is 5.7 eV in r²SCAN.", "No moments survive from a start with parallel spins.", "The band gap is direct, at Γ."]}, "run_times": {"relaxation_and_ground_state": ["The learned potential PET-MAD, first guess at the structure, which DFT may not use (8 atoms): 18 s on 4 vCPUs (AMD EPYC).", "r²SCAN single point, 2 runs (8 atoms): 7 s (147 k-points, spin-polarised) and 10 s (576 k-points) on 4 vCPUs (Intel Xeon).", "r²SCAN relaxation (8 atoms, 147 k-points, 4 steps): 6 s on 4 vCPUs (Intel Xeon).", "r²SCAN single point with band energies, 2 runs (8 atoms, 147 k-points): 4 s (bands at 3 k-points) and 9 s (bands at 78 k-points) on 4 vCPUs (Intel Xeon).", "Together these used 3.6 vCPU-minutes."]}}